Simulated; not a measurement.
{"film": "Mo3Si", "face": "Mo₃Si(110)", "precursor": "MoOCl4", "co_reactants": ["SiH2Cl2"], "about": "A calculated cycle of thermal atomic layer deposition (ALD), in growth on one face of the film itself, so it says nothing of nucleation on another material. Its values are calculated, and use a measurement only where they say so. The precursor and the process may never have been tried, and volatility wasn't calculated. * marks an adsorbed species, (g) a gas and (s) a solid. Formulas show which atoms are joined, and no multiple bonds.", "caveat": "In rev-vdW-DF2's tests of this slab with Cl, CO and an adatom, a finer k-mesh than the energies' moved an energy of adsorption by up to 0.008 eV (0.5%), a wider cell (where the site was the same) by 0.005 eV (0.3%), and more held layers by 0.05 eV (3.1%), where the percentages are of those energies' mean size.", "series": ["Thermal ALD on Mo₃Si(110) with SiH2Cl2, in which the metal's precursor changes", "Thermal ALD on Mo₃Si(110) from MoOCl4, in which the co-reactant changes", "Thermal ALD from MoOCl4 and SiH2Cl2, in which the film or its face changes"], "conditions": "MoOCl4 at 10 Pa for 2 s, then SiH2Cl2 at 100 Pa for 10 s, each followed by 5 s in vacuum.", "method": {"slab": "The slab was cut from the crystal at rev-vdW-DF2's lattice (a = 4.891 Å), and is 6.7 Å thick, with its lowest 44% of atoms held and Si outermost. In rev-vdW-DF2 it had the lowest surface energy of 15 endings of 5 low-index faces that aren't polar, each in its smallest cell, at chemical potentials midway between those of the film's equilibria with its two neighbouring solids.", "dft": "Plane-wave PAW DFT in our DFT code. Each adsorbed fragment and each step was calculated alone on a slab about 11 to 14 Å wide. Learned potentials proposed poses and paths, and rev-vdW-DF2 gave the structures and the adsorbates' harmonic vibrations. r²SCAN+rVV10, optB88-vdW and RPBE are single points on those. optB88-vdW is close kin to rev-vdW-DF2, so their agreement shows little. RPBE has no dispersion, and can leave a molecule unbound on those structures, which acts as a false barrier to its landing, so its kinetics means little for bulky precursors.", "network": "The steps were listed by rule: the loss of each ligand, the scissions of small fragments, chosen transfers of H and of ligands, and the ways to volatile products. A step outside that list may be faster. A metal complex or silane that any of our cycles doses is taken only in the pose in which it lands, even where a step makes it on the face. Some have a form that is lower by 0.2 to about 2 eV, so such a step can be far too slow.", "rates": "Harmonic transition-state theory, on the adsorbates' own modes less a saddle's lowest, with those under 50 cm⁻¹ raised to that, and ideal gases with their full entropy. There's no tunnelling, and equivalent paths count once. Diffusion and a molecule's landing in its adsorbed state are assumed to have no barrier. An atom joins or leaves a solid, with no barrier, as a bare adatom. On a flat face a lone one usually lies well above the solid, so the last ligand may leave more easily at a real step or island. A metal atom can also do so with one of the face's O, as at a kink, and in a further run with one halogen. Either can give etching, which may or may not be real. Where DFT's layers of a compound film's own elements, or of Al or Zn, gather into islands, atoms also pass straight between those and the solids, which can speed etching as well as growth, though a step's values are a lone adatom's. Other atoms first have to leave theirs.", "simulation": "Our own mean-field rate equations, with 15 sites a nm² and nothing fitted to measurements, ran from the clean face for up to 100 cycles. Residues can go on building up for thousands, so even a growth that isn't marked as still changing may later fall, or stop. By-products never return, one with a metal, Si or B but no C or H leaves no faster than its vapour pressure in that functional allows (where it isn't also a reactant, and the calculated solids and 100 Pa of O2 can make it up; RPBE's is often many powers of ten above the others', and can give false etching), and the face keeps its structure. In a cycle, residues stay on top and block the face, and a solid that their chemical potentials favour is only noted. The precursor was also run by itself, on the steps that all its cycles on this face share, and once more with its metal's carbides, nitrides, oxides and phosphides free to grow and one atomic layer of the film within reach. Any carbon of its own can also become graphite, with no barrier, in a third such run, and in no other. In those three its own O, and its N except on a nitride, are crowded as its other fragments are. No other solid has a surface of its own, so the model can miss the growth of an oxide that ends a real window. The cycles ended sooner only where they repeated exactly, or were very slow to integrate. Any others are marked as still changing if their deposit varied by over 5% plus 0.005 atoms a nm² in the last 30, unless they swing. A swing's mean can depend on the time steps. The metal and each calculated compound of the film's two elements can grow, with no barrier to nucleation or to mixing, though a bare metal atom reaches a compound only through its pure solid, and one atomic layer of the earlier film can react in each cycle, or in the whole of a reactant's run by itself. Many windows rest on that depth. Si or B that nothing takes up stays adsorbed, so its dose limits itself by assumption. Bare foreign adatoms that are under 1e-20 a site name no solid, unless the face also holds islands of them, or bare carbon chains.", "crowding": "A fragment's binding weakens as in DFT's layers of it, or of one with the same two or more atoms other than H, and steeply beyond the densest, which a small cell can make too sharp for a large ligand. Any other, and NH3, is raised by the layer's spreading pressure times its van der Waals footprint, and if it's volatile by at most its binding. Any attraction in DFT's layers is left out, unless single atoms gather into islands. A gas with a calculated vapour pressure counts as volatile above 1e-4 Pa, a sharp switch that can itself start or stop the growth. Only this cycle's own layers lend their curves, so another cycle on this face may crowd the same fragment differently. A molecule that may lie on top of the layer takes almost no room, so one that evaporates slowly can pile up past a layer. A metal complex's saddle is raised as its reactants are, and any other by the mean of its two sides. There are no hydrogen bonds between unlike species, so NH3 and H2O are hindered too much. In 5678 of our rev-vdW-DF2 calculations of a fragment or a saddle in a layer of another, made after this rule was chosen, the mean rise was 0.52 eV, and 0.80 eV by this rule, whose mean error was 0.50 eV (77% of the rises' mean size). 40% of those layers were of O, CO, Cl or F, and 75% on pure metals. A full layer can jam, since a step's products need their whole size in it, which can give a false lack of growth. Growth can be very sensitive to those sizes: making one residue 7% smaller cut one cycle's a hundredfold, and giving fragments that differ only in H their own sizes, in place of one, moved some onsets by over 200 K, in several functionals alike. The model also assumes that H crowds only H, that bare metal atoms crowd only each other, that a co-reactant's own O, N, halogen, Si, B, Al or Zn species crowd only each other (but for O beside a halide or oxide precursor), and that all the rest crowd each other. In DFT's layers those groups do crowd each other. The assumption stands in for a real layer's defects and for reactions on top of it, so the groups' amounts can add up to more than a real face holds. One further run has a single group."}, "checks_against_measurements": ["This model missed our pass mark against published processes (70% of each outcome right, and temperatures within 50 K, better than guessing their median and 75% in order). So did an earlier version, whose cases guided its changes. It ran at its own doses, on flat faces, and is fitted to no case, but wasn't built blind to any. Growth counted, self-limited or not, at any temperature that the paper tried, unless one foreign solid stayed favoured. The figures are rev-vdW-DF2's. Its new cases are too few for a pass. Of 6 processes that grew the metal, it grew it in 3, but all of those are just old cases with one more dose. In 6 that grew an oxide or a nitride, it grew no metal, but nothing else either. For 7 precursors, its temperatures of decomposition were a mean 219 K from the published ones (42% of the absolute temperature; +162 K with its sign), or 120 K (23%; +40 K) if their carbon can become graphite, against 85 K for guessing their median. Many of the published ones are only upper bounds, and one is disputed. On the old cases, which are no test of the changes, it grew the metal in 19 of the 24 that did (RPBE in 4, and rev-vdW-DF2 in 2 if every adsorbate crowds every other), and wrongly in 3 of the 11 that didn't. It was off by 78 K (16%; +58 K) in 18 lowest reported temperatures of growth, against 47 K for guessing, and by 267 K (50%; +255 K) in 8 of decomposition, or 126 K (24%; +37 K) with graphite, against 86 K. Temperatures outside 50 to 650 °C count as those ends, and without graphite 9 of the 15 precursors didn't decompose below 650 °C. Most of the processes that grew the metal burn the ligands of Ru, Rh or Ir, and none confirms the model's growth from a chloride, or of a silicide or an aluminide.", "Against the tabulated enthalpies of 26 whole reactions of 12 precursors (halides, carbonyls and RuO₄), for each molecule of precursor, the mean absolute error was 1.57 eV (47% of the mean size) in rev-vdW-DF2, 1.59 (47%) in r²SCAN+rVV10, 1.94 (57%) in optB88-vdW and 1.76 (52%) in RPBE. Every one was too far uphill in every method, so the methods' spread doesn't show this error. VASP repeated three of them in all but RPBE, and was a further 0.05 to 0.36 eV uphill (2% to 13% of the error). In rev-vdW-DF2, 93 differences between them of over 0.3 eV (5.1 on average) were 15% off, and 95% had the right sign. So rev-vdW-DF2 missed our pass mark (0.5 eV and 15%). For 3 that burn two precursors' ligands, the mean absolute error was 5.53 eV (8.9% of the mean size) in rev-vdW-DF2, 4.46 (7.1%) in r²SCAN+rVV10, 5.67 (9.1%) in optB88-vdW and 4.88 (7.8%) in RPBE. So rev-vdW-DF2 missed our pass mark (the same).", "Against 15 barriers of small molecules on Ru, Rh, Ir and NiAl, derived from measurements (three are those of functionals that match molecular beams, one of them RPBE), the mean absolute error was 0.41 eV (46% of the mean size) in rev-vdW-DF2, 0.50 (55%) in r²SCAN+rVV10, 0.35 (39%) in optB88-vdW and 0.16 (18%) in RPBE. On average rev-vdW-DF2 put the 7 from the gas 0.56 eV (77%) too low, the 5 splittings on the surface 0.29 eV (31%) too low and the 3 recombinations 0.28 eV (22%) too high. In rev-vdW-DF2, 29 differences between them of over 0.2 eV (0.87 on average) were 58% off, and 86% had the right sign. So rev-vdW-DF2 missed our pass mark (0.2 eV and 25%, with differences under 50% off and 85% right in sign). RPBE met it. Trends between faces are barely tested. No measured case had a halogen, a precursor or a large ligand, or was on Mo or a silicide.", "Against 9 binding energies of H, O and small molecules on Ru, Rh and Ir, derived from measurements, the mean absolute error was 0.33 eV (29% of the mean size) in rev-vdW-DF2, 0.49 (43%) in r²SCAN+rVV10, 0.33 (29%) in optB88-vdW and 0.29 (25%) in RPBE. In rev-vdW-DF2, all of them were too strong. RPBE's error is mostly that of NH₃ and two alkanes, which it binds too weakly or not at all. In rev-vdW-DF2, 7 differences between them of over 0.2 eV (0.61 on average) were 25% off, and 100% had the right sign. So rev-vdW-DF2 missed our pass mark (0.2 eV and 25%, with differences under 50% off and 85% right in sign). Trends between faces are barely tested. No measured case had a halogen, a precursor or a large ligand, or was on Mo or a compound."], "this_network": {"fragments": 47, "steps": {"with a saddle": 66, "with no saddle on their lowest proposed path": 4, "with an estimated top": 2, "dropped, since a fragment of theirs falls apart by itself": 1}, "layers": 9}, "how_steps_are_given": "Each functional's list is the reaction energy and the barrier (electronic, in eV), and log10 of the rate constant per second at 200, 300 and 400 °C. All are for the bare face, and count from reactants that lie apart, so crowding changes them. A rate is the constant times each reactant's coverage, and a landing's is for one site at its dose's pressure. The bonds and the prefactor are rev-vdW-DF2's, and the prefactor goes with the electronic barrier at 300 °C. The lists of fastest steps rank only scissions, chosen transfers and desorption, and not additions or most other reverse steps, which may be faster.", "cycle": {"simulation": "rev-vdW-DF2's at 325 °C", "outcome": "self-limited growth, off the film's composition; a dose converts or removes nearly all of the main solid within reach, so the amounts may depend on that assumed depth", "its last cycle's balance for each Mo atom, to two figures, without traces but with side reactions, which an endless supply of gas can make huge": "41 MoOCl4(g) + 620 SiH2Cl2(g) → MoSi2(s) + 4.6 MoCl4(g) + 30 MoOCl3(g) + 5.6 MoO2Cl2(g) + 12 SiCl4(g) + 1.9 SiHCl3(g) + 600 SiCl2(g) + 7.2 Cl2(g) + 620 H2(g) + 8 HCl(g)", "doubt": "For its gases to leave at 325 °C, the model's crowding has to weaken their binding: Cl2's by at least 1.9 eV. On a real face they may stay, or react in another way.", "route": "One closed route along that cycle's net flows, for one unit of MoSi2. Others run beside it, so its net reaction needn't be the balance.", "net": {"reaction": "2 MoOCl4(g) + 7 SiH2Cl2(g) → MoSi2(s) + MoO2Cl2(g) + 5 SiCl4(g) + 7 H2(g)", "electronic energy, and free energy at 200, 300 and 400 °C with each gas at 1 bar, in eV": {"rev-vdW-DF2": [-5.37, -6.94, -7.21, -7.48], "r²SCAN+rVV10": [-5.76, -7.32, -7.59, -7.87], "optB88-vdW": [-4.68, -6.25, -6.51, -6.79], "RPBE": [-4.56, -6.13, -6.39, -6.67]}, "agreement": "The functionals agree on the sign at 300 °C, where they differ by up to 1.20 eV, or 17% of its mean size.", "by_other_methods": {"about": "Enthalpy at 298 K, partly from measurement. The gases and the solid's free atoms are in each method, in Gaussians, with rev-vdW-DF2's vibrations. The atoms condense by their elements' measured enthalpies of sublimation (CRC Handbook, 2000), and a compound forms from its elements in rev-vdW-DF2. It has no spin–orbit coupling, whose lowering of a heavy atom would put deposition further downhill. No rate or simulation uses it. Against the tabulated enthalpies of 12 reductions of gaseous halides and oxides by H₂, the mean absolute error was 0.46 eV (20% of the mean size) in ωB97M-V, 0.55 (23%) in ωB97M(2) and 0.35 (15%) in CCSD(T). So ωB97M-V missed our pass mark (0.5 eV and 15%). On the 26 reactions by which the slabs' methods were checked, the mean absolute error was 0.72 eV (21% of the mean size) in ωB97M-V, 0.85 (25%) in ωB97M(2) and 0.32 (9.4%) in CCSD(T). On the 3 that burn ligands, the mean absolute error was 1.68 eV (2.7% of the mean size) in ωB97M-V, 1.68 (2.7%) in ωB97M(2) and 0.32 (2.1%) in CCSD(T) (on the 1 that gave a value). No scored case had Rh or Ir.", "enthalpy_at_25_°C_eV": {"CCSD(T)": -7.78, "ωB97M-V": -7.89, "ωB97M(2)": -7.12}}}, "doses": [{"dose": "MoOCl4", "sum": "2 MoOCl4(g) + 3/2 Si* → Mo(s) + MoO2Cl2(g) + 3/2 SiCl4(g)", "steps": [{"step": "MoOCl4(g) → MoOCl4*", "times": "2", "rev-vdW-DF2": [-3.48, 0.0, 3.7, 3.7, 3.6], "r²SCAN+rVV10": [-3.67, 0.0, 3.7, 3.7, 3.6], "optB88-vdW": [-3.5, 0.0, 3.7, 3.7, 3.6], "RPBE": [-1.64, 0.0, 3.7, 3.7, 3.6]}, {"step": "MoOCl4* → MoOCl3* + Cl*", "times": "2", "rev-vdW-DF2": [-0.45, 0.08, 11.8, 11.9, 12.1], "r²SCAN+rVV10": [-0.44, 0.06, 12.0, 12.1, 12.2], "optB88-vdW": [-0.39, 0.05, 12.0, 12.1, 12.2], "RPBE": [-0.2, 0.01, 12.5, 12.5, 12.5], "bonds_at_the_saddle": "Mo–Cl 3.22 Å", "log10_prefactor": 12.6}, {"step": "MoOCl3* → MoOCl2* + Cl*", "times": "2", "rev-vdW-DF2": [-0.19, 0.14, 11.7, 11.9, 12.1], "r²SCAN+rVV10": [-0.18, 0.18, 11.3, 11.6, 11.8], "optB88-vdW": [-0.19, 0.12, 11.8, 12.1, 12.2], "RPBE": [-0.49, 0.0, 13.0, 13.1, 13.1], "bonds_at_the_saddle": "Mo–Cl 3.65 Å", "log10_prefactor": 13.1}, {"step": "MoOCl2* → MoOCl* + Cl*", "rev-vdW-DF2": [-0.03, 0.13, 11.4, 11.7, 11.8], "r²SCAN+rVV10": [-0.09, 0.12, 11.5, 11.7, 11.9], "optB88-vdW": [-0.02, 0.14, 11.3, 11.6, 11.8], "RPBE": [-0.2, 0.21, 10.6, 11.0, 11.2], "bonds_at_the_saddle": "Mo–Cl 2.75 Å", "log10_prefactor": 12.8}, {"step": "MoOCl* → MoO* + Cl*", "rev-vdW-DF2": [0.6, 3.1, 4.7, 5.9], "r²SCAN+rVV10": [0.75, 0.97, 2.0, 3.8, 5.1], "optB88-vdW": [0.62, 2.9, 4.6, 5.7], "RPBE": [0.63, 1.02, 1.5, 3.4, 4.7], "bonds_at_the_saddle": "Mo–Cl 3.73 Å", "log10_prefactor": 12.4}, {"step": "MoO* → Mo(s) + O*, as at a kink, with no saddle by assumption", "reaction_energy_eV": {"rev-vdW-DF2": -0.57, "r²SCAN+rVV10": -0.6, "optB88-vdW": -0.57, "RPBE": -0.37}}, {"step": "MoOCl2* + O* → MoO2Cl2*", "rev-vdW-DF2": [-0.03, 0.7, 5.7, 7.0, 7.9], "r²SCAN+rVV10": [-0.09, 0.63, 6.4, 7.6, 8.4], "optB88-vdW": [-0.02, 0.68, 5.8, 7.1, 8.0], "RPBE": [0.2, 0.75, 5.1, 6.5, 7.5], "bonds_at_the_saddle": "Mo–O 2.71 Å", "log10_prefactor": 13.1}, {"step": "MoO2Cl2* → MoO2Cl2(g)", "rev-vdW-DF2": [2.97, 2.97, -12.4, -7.0, -3.3], "r²SCAN+rVV10": [3.19, 3.19, -14.7, -8.9, -4.9], "optB88-vdW": [2.95, 2.95, -12.2, -6.9, -3.2], "RPBE": [0.97, 0.97, 8.9, 10.6, 11.7], "log10_prefactor": 19.1}, {"step": "Cl* + Si* → SiCl*", "times": "3/2", "rev-vdW-DF2": [0.14, 0.37, 8.5, 9.2, 9.6], "r²SCAN+rVV10": [0.07, 0.43, 7.8, 8.7, 9.2], "optB88-vdW": [0.07, 0.35, 8.7, 9.4, 9.8], "RPBE": [-0.12, 0.26, 9.6, 10.1, 10.5], "bonds_at_the_saddle": "Si–Cl 2.30 Å", "log10_prefactor": 12.5}, {"step": "SiCl* + Cl* → SiCl2*", "times": "3/2", "rev-vdW-DF2": [-0.01, 0.41, 8.0, 8.8, 9.3], "r²SCAN+rVV10": [0.02, 0.48, 7.3, 8.2, 8.8], "optB88-vdW": [-0.05, 0.39, 8.2, 9.0, 9.5], "RPBE": [0.03, 0.33, 8.8, 9.5, 9.9], "bonds_at_the_saddle": "Cl–Si 2.25 Å", "log10_prefactor": 12.4}, {"step": "SiCl2* + Cl* → SiCl3*", "times": "3/2", "rev-vdW-DF2": [-0.09, 0.25, 10.3, 10.8, 11.1], "r²SCAN+rVV10": [-0.09, 0.33, 9.4, 10.0, 10.5], "optB88-vdW": [-0.14, 0.22, 10.6, 11.0, 11.3], "RPBE": [-0.15, 0.29, 9.8, 10.4, 10.8], "bonds_at_the_saddle": "Si–Cl 3.01 Å", "log10_prefactor": 12.9}, {"step": "SiCl3* + Cl* → SiCl4*", "times": "3/2", "note": "Its top is the highest of several saddles.", "rev-vdW-DF2": [1.21, 1.47, -3.3, -0.5, 1.4], "r²SCAN+rVV10": [1.04, 1.39, -2.5, 0.1, 2.0], "optB88-vdW": [1.14, 1.47, -3.3, -0.5, 1.4], "RPBE": [0.78, 1.41, -2.6, 0.0, 1.9], "bonds_at_the_saddle": "Si–Cl 2.14 Å", "log10_prefactor": 12.4}, {"step": "SiCl4* → SiCl4(g)", "times": "3/2", "rev-vdW-DF2": [0.43, 0.43, 11.7, 12.3, 12.7], "r²SCAN+rVV10": [0.47, 0.47, 11.3, 11.9, 12.4], "optB88-vdW": [0.54, 0.54, 10.6, 11.3, 11.9], "RPBE": [-0.3, 0.0, 13.0, 13.1, 13.1], "log10_prefactor": 16.1}]}, {"dose": "SiH2Cl2", "sum": "Mo(s) + 7 SiH2Cl2(g) → MoSi2(s) + 7/2 SiCl4(g) + 7 H2(g) + 3/2 Si*", "steps": [{"step": "SiH2Cl2(g) → SiH2Cl2*", "times": "7", "rev-vdW-DF2": [-1.57, 0.0, 4.9, 4.9, 4.8], "r²SCAN+rVV10": [-1.67, 0.0, 4.9, 4.9, 4.8], "optB88-vdW": [-1.44, 0.0, 4.9, 4.9, 4.8], "RPBE": [-0.77, 0.0, 4.9, 4.9, 4.8]}, {"step": "SiH2Cl2* → SiHCl2* + H*", "times": "7", "rev-vdW-DF2": [0.22, 0.22, 10.9, 11.4, 11.7], "r²SCAN+rVV10": [0.29, 0.29, 10.2, 10.7, 11.2], "optB88-vdW": [0.22, 0.22, 10.9, 11.3, 11.7], "RPBE": [0.24, 0.24, 10.7, 11.2, 11.6], "bonds_at_the_saddle": "Si–H 2.28 Å", "log10_prefactor": 13.3}, {"step": "SiHCl2* → SiHCl* + Cl*", "times": "7/2", "rev-vdW-DF2": [-0.02, 0.18, 10.6, 10.9, 11.2], "r²SCAN+rVV10": [-0.05, 0.18, 10.6, 10.9, 11.2], "optB88-vdW": [0.02, 0.21, 10.3, 10.7, 10.9], "RPBE": [0.07, 0.21, 10.3, 10.6, 10.9], "bonds_at_the_saddle": "Si–Cl 2.57 Å", "log10_prefactor": 12.5}, {"step": "SiHCl2* → SiCl2* + H*", "times": "7/2", "rev-vdW-DF2": [0.18, 0.4, 9.1, 9.8, 10.3], "r²SCAN+rVV10": [0.17, 0.36, 9.6, 10.2, 10.7], "optB88-vdW": [0.24, 0.45, 8.6, 9.4, 9.9], "RPBE": [0.36, 0.54, 7.7, 8.7, 9.3], "bonds_at_the_saddle": "Si–H 1.99 Å", "log10_prefactor": 13.4}, {"step": "SiHCl* → SiCl* + H*", "times": "7/2", "rev-vdW-DF2": [0.21, 0.21, 10.8, 11.3, 11.6], "r²SCAN+rVV10": [0.2, 0.2, 11.0, 11.4, 11.7], "optB88-vdW": [0.26, 0.26, 10.3, 10.8, 11.2], "RPBE": [0.26, 0.26, 10.3, 10.8, 11.2], "bonds_at_the_saddle": "Si–H 2.40 Å", "log10_prefactor": 13.1}, {"step": "SiCl* → Cl* + Si*", "times": "7/2", "rev-vdW-DF2": [-0.14, 0.24, 10.0, 10.4, 10.7], "r²SCAN+rVV10": [-0.07, 0.36, 8.7, 9.3, 9.8], "optB88-vdW": [-0.07, 0.27, 9.6, 10.1, 10.5], "RPBE": [0.12, 0.39, 8.4, 9.1, 9.6], "bonds_at_the_saddle": "Si–Cl 2.30 Å", "log10_prefactor": 12.5}, {"step": "SiCl2* + Cl* → SiCl3*", "times": "7/2", "values": "as above"}, {"step": "SiCl3* + Cl* → SiCl4*", "times": "7/2", "values": "as above"}, {"step": "SiCl4* → SiCl4(g)", "times": "7/2", "values": "as above"}, {"step": "3 Mo(s) + Si* → Mo3Si(s)", "times": "1/3", "reaction_energy_eV": {"r²SCAN+rVV10": -1.03, "optB88-vdW": -0.8, "RPBE": -0.95}}, {"step": "5/4 Mo3Si(s) + Si* → 3/4 Mo5Si3(s)", "times": "4/15", "reaction_energy_eV": {"rev-vdW-DF2": -0.36, "r²SCAN+rVV10": -0.43, "optB88-vdW": -0.37, "RPBE": -0.46}}, {"step": "1/7 Mo5Si3(s) + Si* → 5/7 MoSi2(s)", "times": "7/5", "reaction_energy_eV": {"rev-vdW-DF2": -0.2, "r²SCAN+rVV10": -0.25, "optB88-vdW": -0.17, "RPBE": -0.26}}, {"step": "2 H* → H2*", "times": "7", "rev-vdW-DF2": [-0.2, 0.04, 13.0, 13.1, 13.1], "r²SCAN+rVV10": [-0.16, 0.1, 13.0, 13.1, 13.1], "optB88-vdW": [-0.27, 0.0, 13.0, 13.1, 13.1], "RPBE": [-0.3, 0.0, 13.0, 13.1, 13.1], "bonds_at_the_saddle": "H–H 1.39 Å", "log10_prefactor": 13.4}, {"step": "H2* → H2(g)", "times": "7", "rev-vdW-DF2": [0.38, 0.38, 11.6, 12.2, 12.5], "r²SCAN+rVV10": [0.45, 0.45, 10.9, 11.5, 12.0], "optB88-vdW": [0.32, 0.32, 12.2, 12.6, 12.9], "RPBE": [0.16, 0.16, 13.0, 13.1, 13.1], "log10_prefactor": 15.5}]}]}, "competing_reactions": {"fastest_steps_of_each_reactant_and_ligand": {"MoOCl4*": [{"step": "MoOCl4* → MoOCl3* + Cl*", "values": "as above"}, {"step": "MoOCl4* → MoCl4* + O*", "rev-vdW-DF2": [-0.13, 0.47, 8.1, 8.9, 9.6], "r²SCAN+rVV10": [-0.05, 0.45, 8.3, 9.1, 9.7], "optB88-vdW": [-0.12, 0.46, 8.2, 9.1, 9.7], "RPBE": [-0.07, 0.45, 8.3, 9.2, 9.7], "bonds_at_the_saddle": "Mo–O 2.76 Å", "log10_prefactor": 13.1}, {"step": "MoOCl4* + Si* → MoOCl3* + SiCl*", "rev-vdW-DF2": [-0.31, 0.64, 6.0, 7.2, 8.1], "r²SCAN+rVV10": [-0.37, 0.73, 5.1, 6.5, 7.4], "optB88-vdW": [-0.32, 0.67, 5.7, 7.0, 7.8], "RPBE": [-0.32, 0.49, 7.6, 8.5, 9.2], "bonds_at_the_saddle": "Mo–Cl 3.46 Å, Cl–Si 2.52 Å", "log10_prefactor": 12.9}, {"step": "MoOCl4* → MoOCl4(g)", "rev-vdW-DF2": [3.48, 3.48, -18.2, -11.9, -7.5], "r²SCAN+rVV10": [3.67, 3.67, -20.2, -13.5, -8.9], "optB88-vdW": [3.5, 3.5, -18.3, -12.0, -7.6], "RPBE": [1.64, 1.64, 1.5, 4.4, 6.4], "log10_prefactor": 18.8}], "SiH2Cl2*": [{"step": "SiH2Cl2* → SiHCl2* + H*", "values": "as above"}, {"step": "SiH2Cl2* → SiH2Cl* + Cl*", "rev-vdW-DF2": [0.11, 0.31, 9.3, 9.9, 10.3], "r²SCAN+rVV10": [0.23, 0.32, 9.3, 9.8, 10.3], "optB88-vdW": [0.04, 0.33, 9.1, 9.7, 10.1], "RPBE": [0.17, 0.35, 9.0, 9.6, 10.0], "bonds_at_the_saddle": "Si–Cl 2.72 Å", "log10_prefactor": 12.6}, {"step": "SiH2Cl2* → SiH2Cl2(g)", "rev-vdW-DF2": [1.57, 1.57, 0.8, 3.6, 5.5], "r²SCAN+rVV10": [1.67, 1.67, -0.3, 2.7, 4.8], "optB88-vdW": [1.44, 1.44, 2.1, 4.7, 6.5], "RPBE": [0.77, 0.77, 9.3, 10.6, 11.5], "log10_prefactor": 17.3}]}, "the_precursor_alone": {"about": "One dose and purge of the precursor on the clean face at 400 °C, in rev-vdW-DF2's simulation.", "gases_given_off_less_taken_up_per_nm2": {"MoOCl4(g)": -230, "MoOCl3(g)": 220, "Cl2(g)": 97, "MoCl4(g)": 16, "SiCl4(g)": 3.8, "MoO2Cl2(g)": 2.1, "Cl(g)": 0.0054}, "left_on_each_nm2": {"O*": 11, "Cl*": 0.33, "MoO2*": 0.07}, "doubt": "For its gases to leave at 400 °C, the model's crowding has to weaken their binding: Cl2's by at least 1.6 eV. On a real face they may stay, or react in another way.", "one_of_its_routes": "MoOCl4(g) → MoOCl3(g) + 1/2 Cl2(g)", "steps": [{"step": "MoOCl4(g) → MoOCl4*", "values": "as above"}, {"step": "MoOCl4* → MoOCl3* + Cl*", "values": "as above"}, {"step": "MoOCl3* → MoOCl3(g)", "rev-vdW-DF2": [3.24, 3.24, -13.8, -8.0, -3.9], "r²SCAN+rVV10": [3.25, 3.25, -13.9, -8.0, -4.0], "optB88-vdW": [3.18, 3.18, -13.2, -7.4, -3.4], "RPBE": [1.2, 1.2, 8.0, 10.0, 11.4], "log10_prefactor": 20.5}, {"step": "2 Cl* → Cl2(g)", "times": "1/2", "note": "No minimum was found for Cl2*, whose pieces stand for it.", "rev-vdW-DF2": [3.86, 3.86, -25.1, -18.1, -13.2], "r²SCAN+rVV10": [4.08, 4.08, -27.5, -20.1, -14.9], "optB88-vdW": [3.89, 3.89, -25.5, -18.4, -13.5], "RPBE": [3.16, 3.16, -17.6, -11.9, -7.9], "log10_prefactor": 15.8}]}, "by_thermodynamics": {"about": "Each reactant's most favourable overall reaction by itself or with the film, whatever its rate, among the calculated solids and this network's gases, by rev-vdW-DF2's free energy at 300 °C.", "MoOCl4": {"reaction": "1/2 Mo3Si(s) + MoOCl4(g) → 2 MoCl2(s) + 1/2 SiO2(s) + 1/2 Mo(s)", "electronic energy, and free energy at 200, 300 and 400 °C with each gas at 1 bar, in eV": {"rev-vdW-DF2": [-3.54, -2.34, -2.11, -1.88], "r²SCAN+rVV10": [-4.07, -2.88, -2.65, -2.42], "optB88-vdW": [-3.91, -2.71, -2.48, -2.25], "RPBE": [-2.03, -0.84, -0.61, -0.38]}, "agreement": "The functionals agree on the sign at 300 °C, where they differ by up to 2.04 eV, or 104% of its mean size."}, "SiH2Cl2": {"reaction": "5/8 Mo3Si(s) + SiH2Cl2(g) → 3/8 Mo5Si3(s) + 1/2 SiCl4(g) + H2(g)", "electronic energy, and free energy at 200, 300 and 400 °C with each gas at 1 bar, in eV": {"rev-vdW-DF2": [-0.46, -0.65, -0.68, -0.71], "r²SCAN+rVV10": [-0.47, -0.66, -0.69, -0.73], "optB88-vdW": [-0.36, -0.55, -0.58, -0.62], "RPBE": [-0.33, -0.52, -0.55, -0.58]}, "agreement": "The functionals agree on the sign at 300 °C, where they differ by up to 0.14 eV, or 22% of its mean size."}}, "decomposition_in_the_gas": {"method": "Single points in Gaussian bases in our DFT code, on PBE0-D3(BJ) structures, for the single steps that a search with the learned potential OrbMol-v2 found likeliest. Saddles have transition-state theory's rates, and bonds that break without one a ceiling, from rejoining at every collision. The rates are for 10 Pa of the vapour in 100 Pa of N2, and are forward ones alone, so less is lost where the products rejoin. Surfaces, chains and routes of several steps aren't counted, and can be far faster. Against 5 measured rates of silanes' and aluminium alkyls' eliminations at high pressure, the rates were off by a mean factor of 18.1 in ωB97M-V, 19.8 in PBE0-D3(BJ) and 86.0 in r²SCAN-D4. As free-energy barriers, in ωB97M-V, 8 differences between them of over 0.2 eV (0.68 on average) were 29% off, and 100% had the right sign. So ωB97M-V missed our pass mark (tenfold, with differences under 50% off and 85% right in sign). No transition metal's rate was checked, nor the slowing at low pressure. These rates aren't in the simulation.", "MoOCl4": {"fastest_at_400_°C": "MoOCl4 → MoOCl3 + Cl", "log10 of a ceiling on the calculated channels' forward rate per second at 200, 300 and 400 °C": {"ωB97M-V": [-3.8, -0.9, 1.0], "PBE0-D3(BJ)": [-5.6, -2.3, -0.1], "r²SCAN-D4": [-8.2, -4.3, -1.8], "ωB97M(2)": [-5.7, -2.4, -0.2], "CCSD(T)": [-4.7, -1.6, 0.4]}}, "SiH2Cl2": {"fastest_at_400_°C": "SiH2Cl2 → SiHCl + HCl", "log10 of the calculated channels' forward rate per second at 200, 300 and 400 °C": {"ωB97M-V": [-18.9, -13.3, -9.4], "PBE0-D3(BJ)": [-17.4, -12.1, -8.4], "r²SCAN-D4": [-18.2, -12.7, -8.9], "ωB97M(2)": [-19.7, -14.0, -10.0], "CCSD(T)": [-19.3, -13.6, -9.7]}}}}, "simulated_growth": {"about": "Simulated every 25 °C. Growth is the metal's atoms a nm² in the last cycle, and counts from 0.15. It's unlimited, as in chemical vapour deposition, if it's over 30 or if a dose of the precursor by itself still deposits over a quarter as much after 200 to 1,900 s of it, on the shared steps, which lack any traps or routes that this cycle's add. That deposit may then still be changing, by tenfold or more. What one reactant deposits otherwise is named at about that share, and etching is a net loss of the metal. Such rates assume an endless supply of gas. Self-limited growth needn't be saturated, since the cycle may clear the residues that stop a reactant by itself. A window is where growth is self-limited, the metal's share of the deposit is within 9 at.% of the film's, the precursor doesn't go on depositing with its residues, and no foreign solid is named. One is named only if it's favoured at the end of every dose (in unlimited growth, of the precursor's), among the elements and the incomplete set of compounds, nearly all binary, that were calculated. The face also has to hold over one atom a nm² of each of its foreign elements, even if only in whole ligands, so a solid may be favoured within a window too. Of several, the one that gains most for each of its atoms is named, though another may be more stable. Where the cycles swing, and no solid passes that test in all of them, one that passes it in over half of them is named. All four functionals put every checked deposition from a halide, a carbonyl or RuO4 too far uphill, by about half of its enthalpy's mean size, so a lack of growth, or etching, may be false even where they agree.", "doubt": "MoCl4 or MoOCl3 or SiO leaves as fast as its vapour pressure in the model allows at 550 to 650 °C in rev-vdW-DF2; 50 and 550 to 650 °C in optB88-vdW; 425 to 500 °C in RPBE. That rate is an upper bound, and the pressure can be several powers of ten off, so any etching, onset or end of growth there is unsure. At 100 to 150 °C in RPBE the cycles don't settle, but swing, and their mean is given. Such swings need the model's uniform layer, and may not be real. Up to 400 °C the film is etched as MoOCl3 in only some functionals (100 to 400 °C in RPBE), so that may be their error. In rev-vdW-DF2 at 50 and 200 to 400 °C a dose converts or removes nearly all of the main solid in the one layer within reach, so with a deeper reach it might go on. Near or below the simulated amounts of O*, DFT's layers rebuild the face or react, so their saturation is unsure, and a real face may go on reacting.", "rev-vdW-DF2": {"outcomes": {"50 °C": "no growth of Mo3Si, with solid SiO2 favoured; a dose converts or removes nearly all of the main solid within reach, so the amounts may depend on that assumed depth", "75 to 175 °C": "no growth of Mo3Si, with solid SiO2 favoured", "200 °C": "no growth of Mo3Si, with solid SiO2 favoured; a dose converts or removes nearly all of the main solid within reach, so the amounts may depend on that assumed depth", "225 °C": "no growth of Mo3Si; a dose converts or removes nearly all of the main solid within reach, so the amounts may depend on that assumed depth", "250 to 400 °C": "self-limited growth, off the film's composition; a dose converts or removes nearly all of the main solid within reach, so the amounts may depend on that assumed depth", "425 to 650 °C": "etching; a dose converts or removes nearly all of the main solid within reach, so the amounts may depend on that assumed depth"}, "°C": [100, 150, 200, 250, 300, 350, 400], "Mo in a cycle": [0, 0, 0, 0.33, 1.9, 4.4, 1.9], "Si in a cycle": [0, 0, 0.0072, 0.65, 3.7, 8.8, 3.8], "Mo from the precursor alone": [0, 0, 0, 0, 0, 0, 0], "at_225_°C_where_the_cycles_give_no_growth": {"left_on_each_nm2": {"Si*": 14, "O*": 6.0, "Cl*": 1.4}, "most_limiting_step": "MoOCl* → MoO* + Cl*, in the dose and purge of MoOCl4. Its barrier on the bare face is 0.87 eV. Made ten times faster both ways, it raises the growth a few cycles later from 0.053 to 0.35, the most of 24 tried that pile up no residue. Over the last 20 of 200 more cycles the mean growth is 0.35 with that haste, and 0.053 without."}}, "r²SCAN+rVV10": {"outcomes": {"50 to 275 °C": "no growth of Mo3Si, with solid SiO2 favoured", "300 to 325 °C": "no growth of Mo3Si, with solid SiO2 favoured; a dose converts or removes nearly all of the main solid within reach, so the amounts may depend on that assumed depth", "350 °C": "no growth of Mo3Si; a dose converts or removes nearly all of the main solid within reach, so the amounts may depend on that assumed depth", "375 to 525 °C": "self-limited growth, off the film's composition; a dose converts or removes nearly all of the main solid within reach, so the amounts may depend on that assumed depth", "550 to 650 °C": "etching; a dose converts or removes nearly all of the main solid within reach, so the amounts may depend on that assumed depth"}, "°C": [100, 150, 200, 250, 300, 350, 400], "Mo in a cycle": [0, 0, 0, 0, 0, 0.05, 0.45], "Si in a cycle": [0, 0.027, 0, 0, 0, 0.1, 0.9], "Mo from the precursor alone": [0, 0, 0, 0, 0, 0, 0], "still_changing_in_the_last_cycle": "200 °C", "where_the_layer_swings_from_cycle_to_cycle_so_that_the_last_ones'_mean_is_given": "150 and 350 to 375 °C", "at_350_°C_where_the_cycles_give_no_growth": {"left_on_each_nm2": {"O*": 12, "Si*": 6.8, "SiO*": 2.7}}}, "optB88-vdW": {"outcomes": {"50 °C": "no growth of Mo3Si, with solid SiO2 favoured", "75 to 125 °C": "no growth of Mo3Si, with solid SiO2 favoured; a dose converts or removes nearly all of the main solid within reach, so the amounts may depend on that assumed depth", "150 to 175 °C": "no growth of Mo3Si, with solid SiO2 favoured", "200 °C": "no growth of Mo3Si, with solid SiO2 favoured; a dose converts or removes nearly all of the main solid within reach, so the amounts may depend on that assumed depth", "225 to 250 °C": "no growth of Mo3Si; a dose converts or removes nearly all of the main solid within reach, so the amounts may depend on that assumed depth", "275 to 400 °C": "self-limited growth, off the film's composition; a dose converts or removes nearly all of the main solid within reach, so the amounts may depend on that assumed depth", "425 to 650 °C": "etching; a dose converts or removes nearly all of the main solid within reach, so the amounts may depend on that assumed depth"}, "°C": [100, 150, 200, 250, 300, 350, 400], "Mo in a cycle": [0, 0, 0, 0.13, 1.1, 3.4, 1.7], "Si in a cycle": [0, 0, 0, 0.26, 2.2, 6.8, 3.4], "Mo from the precursor alone": [0, 0, 0, 0, 0, 0, 0], "still_changing_in_the_last_cycle": "400 °C", "at_250_°C_where_the_cycles_give_no_growth": {"left_on_each_nm2": {"Si*": 14, "O*": 8.8}, "most_limiting_step": "MoOCl* → MoO* + Cl*, in the dose and purge of MoOCl4. Its barrier on the bare face is 0.89 eV. Made ten times faster both ways, it raises the growth a few cycles later from 0.13 to 1.1, the most of 28 tried that pile up no residue. Over the last 20 of 200 more cycles the mean growth is 1.1 with that haste, and 0.13 without."}}, "RPBE": {"outcomes": {"50 to 75 °C": "no growth of Mo3Si, with solid SiO2 favoured", "100 °C": "etching, with solid SiO2 favoured; a dose converts or removes nearly all of the main solid within reach, so the amounts may depend on that assumed depth", "125 to 650 °C": "etching; a dose converts or removes nearly all of the main solid within reach, so the amounts may depend on that assumed depth"}, "°C": [100, 150, 200, 250, 300, 350, 400], "Mo in a cycle": [-0.3, -2.4, -5.0, -11, -11, -11, -11], "Si in a cycle": [-0.033, 0.84, -0.63, -3.8, -3.8, -3.8, -3.8], "Mo from the precursor alone": [-0.0055, 0, "etches all within reach", "etches all within reach", "etches all within reach", "etches all within reach", "etches all within reach"], "where_the_layer_swings_from_cycle_to_cycle_so_that_the_last_ones'_mean_is_given": "100 to 225 °C", "at_75_°C_where_the_cycles_give_no_growth": {"left_on_each_nm2": {"O*": 12, "SiO*": 5.9, "Si*": 0.051}}}, "rev-vdW-DF2, if every adsorbate crowds every other": {"50 °C": "no growth of Mo3Si, with solid MoCl2 favoured", "75 to 225 °C": "no growth of Mo3Si, with solid SiO2 favoured", "250 to 300 °C": "etching, with solid SiO2 favoured; a dose converts or removes nearly all of the main solid within reach, so the amounts may depend on that assumed depth", "325 °C": "no growth of Mo3Si, with solid SiO2 favoured; a dose converts or removes nearly all of the main solid within reach, so the amounts may depend on that assumed depth", "350 to 400 °C": "etching, with solid SiO2 favoured; a dose converts or removes nearly all of the main solid within reach, so the amounts may depend on that assumed depth", "425 to 650 °C": "etching; a dose converts or removes nearly all of the main solid within reach, so the amounts may depend on that assumed depth"}, "rev-vdW-DF2, if a metal atom can join or leave the film with one halogen, as at a kink": {"50 °C": "no growth of Mo3Si, with solid SiO2 favoured; a dose converts or removes nearly all of the main solid within reach, so the amounts may depend on that assumed depth", "75 to 150 °C": "no growth of Mo3Si, with solid SiO2 favoured", "175 to 200 °C": "etching, with solid SiO2 favoured; a dose converts or removes nearly all of the main solid within reach, so the amounts may depend on that assumed depth", "225 to 650 °C": "etching; a dose converts or removes nearly all of the main solid within reach, so the amounts may depend on that assumed depth"}}, "one_simulated_cycle": {"about": "Cycle 100 of rev-vdW-DF2's simulation at 325 °C, on each nm². Only the largest amounts are given.", "doses": [{"dose": "MoOCl4", "gases_given_off_less_taken_up": {"MoOCl4(g)": -130, "MoOCl3(g)": 92, "Cl2(g)": 22, "SiCl4(g)": 19, "MoO2Cl2(g)": 17, "MoCl4(g)": 14, "SiCl2(g)": 8.5}, "left_after_its_purge": {"O*": 6.6, "Cl*": 2.7, "MoCl3*": 0.12, "MoOCl*": 0.068}, "change_in_solids": {"Mo(s)": 7.9, "MoSi2(s)": -5.0}}, {"dose": "SiH2Cl2", "gases_given_off_less_taken_up": {"SiH2Cl2(g)": -1900, "H2(g)": 1900, "SiCl2(g)": 1900, "HCl(g)": 25, "SiCl4(g)": 19, "SiHCl3(g)": 5.8, "MoOCl3(g)": 0.067}, "left_after_its_purge": {"Si*": 17, "O*": 6.6}, "change_in_solids": {"MoSi2(s)": 8.1, "Mo(s)": -7.9}}], "atoms_still_piling_up_in_each_cycle": {"O": 0.0075}}, "simulated_window_up_to_400_°C": {"rev-vdW-DF2": "none", "r²SCAN+rVV10": "none", "optB88-vdW": "none", "RPBE": "none", "agreement": "No functional has one.", "rev-vdW-DF2, if every adsorbate crowds every other": "none", "rev-vdW-DF2, if a metal atom can join or leave the film with one halogen, as at a kink": "none", "self-limited growth, without the window's other conditions": {"rev-vdW-DF2": "250 to 400 °C", "r²SCAN+rVV10": "375 to 400 °C", "optB88-vdW": "275 to 400 °C", "RPBE": "none"}}}